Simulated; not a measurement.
{"formula": "Cr2CoIr", "space_group": "P4/mmm", "property": "Mössbauer parameters", "of": {"nucleus": "193Ir"}, "method": {"name": "r²SCAN", "program": "dft", "known_error": "These runs use the DFT code's usual PAW data, as the ground state did."}, "notes": ["The hyperfine field rests on the calculated magnetic order, leaves out its orbital and dipolar parts, which can be as large, and isn't given as a value. It has hardly been tested at this nucleus, and may be several times off.", "Spin–orbit coupling is left out, which can move the gradients at and beside Ir. In our tests it moved some heavy elements' by next to nothing, and Bi's in Bi₂Se₃ by over half.", "The gradients are those of the magnetic state, whose order, uneven filling of the orbitals or slight distortion can give a site a gradient or an asymmetry that the structure's symmetry forbids.", "Where the asymmetry is near 1, the signs and Vzz's axis say little.", "The remaining notes are on the crystal's structure and ground state.", "r²SCAN puts the magnetic metals Cr, Fe and Co too low in energy beside many of their compounds, so one that has been made can seem unstable, most of all where that element is among its competing phases.", "r²SCAN can give a metal moments that are too large, or that the real one lacks, and can choose the wrong order.", "r²SCAN's large moments on Cr made several metals' volumes over 5% too large in our tests."], "caution": "The crystal's structure or ground state is in some doubt; see the notes after the results.", "structure": {"cell": {"a": 3.656, "c": 3.801}, "sites": [["Cr", "2e", 0, 0.5, 0.5], ["Co", "1a", 0, 0, 0], ["Ir", "1c", 0.5, 0.5, 0]], "relaxed_in": "r²SCAN", "starting_structure": "a calculated one from the Alexandria database"}, "values": {"sites": {"Ir": {"isomer_shift_mm_per_s": 1.54, "quadrupole_splitting_mm_per_s": 0.78, "Vzz_1e21_V_per_m2": 4.41, "asymmetry": 0.97, "Vzz_axis": "at right angles to c", "contact_hyperfine_field_T": null}}}, "ground_state": {"method": "r²SCAN", "program": "dft", "energy_above_hull_meV_per_atom": 105, "magnetic_order": "ferrimagnetic"}, "notes_on_the_results": {"notes": ["The parameters are for atoms at rest. Velocities are for the γ ray of 73 keV. The splitting has the sign of eQVzz, for the ground level's tabulated quadrupole moment Q of +751 mb (Stone, IAEA, INDC(NDS)-0833, 2021).", "At Ir the calculation gives a contact hyperfine field of −5.8 T, counted as positive along the crystal's net spin moment.", "By Löwdin's projections in the DFT code, Ir's d orbitals hold 8.00 electrons, and dxy + dx²−y² − (dxz + dyz)/2 − dz² is +0.01, with z along the axis of Vzz. These counts move charge from anions to cations, so they compare only between sites with like neighbours, and to about 0.03 electron. A positive imbalance makes Vzz more positive, but uneven p orbitals, which aren't counted, often outweigh it.", "The isomer shift is against Ir metal, from the density at the nucleus by a straight line that is fitted to the measured shifts of 7 sites. So few sites make the known error itself unsure, and five of them are complex ions, which we calculated in salts of our own choice.", "The remaining notes are on the crystal's structure and ground state.", "In its magnetic order, a distortion strains the crystal by up to 1.4%, which is averaged out in the structure that is given."]}, "run_times": {"this_property": ["r²SCAN single point with electric field gradients (4 atoms, 19,404 k-points, spin-polarised): 91 s on 16 vCPUs (Intel Xeon).", "r²SCAN single point with electric field gradients on a coarser k-mesh as a check (4 atoms, 7,680 k-points, spin-polarised): 82 s on 16 vCPUs (Intel Xeon).", "r²SCAN single point (4 atoms, 4,056 k-points, spin-polarised): 64 s on 16 vCPUs (AMD EPYC).", "Together these used 63 vCPU-minutes."]}}